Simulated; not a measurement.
{"formula": "YCuS2", "space_group": "P2_12_12_1", "property": "Seebeck coefficient against doping and temperature", "of": {"carriers": "holes"}, "method": {"name": "Boltzmann equation at a constant relaxation time, on r²SCAN's bands with spin–orbit coupling", "program": "The DFT code and BoltzTraP2 26.3.1", "known_error": "In our only tests with gaps over 1 eV in r²SCAN, on three oxides and TiCoSb, whose gaps reach 2.2 eV, it fell short of all 14 measured coefficients, typically by a third. Our checks add no k-points between the lines that a note describes, so a value can occasionally be off by several times what they show, above all where many bands cross near an edge, as in a supercell."}, "notes": ["Each mass is that of one parabolic band with as many holes and the same conductivity or Seebeck coefficient.", "The values without an axis are for grains of all orientations side by side.", "While one sign of carrier conducts, the coefficient depends on how the relaxation time changes with energy, and not on its length. The second set of values has scattering in proportion to the density of states, which in doped crystals missed measurements by more, nearly always falling short, and sometimes had the wrong sign.", "Doping only moves the Fermi level in the static crystal's bands, which is crude at 10²¹ per cm³. Phonon drag and polarons are left out, and whether the crystal can be so doped or so heated isn't calculated.", "The remaining notes are on the crystal's structure and ground state.", "r²SCAN puts Cu's and Ag's filled d levels too high, so such a compound's gap is typically 0.6 to 1.1 eV too narrow, and can close."], "caution": "Some of these results are doubtful; see the notes after them.", "values": {"net_doping_per_cm3": [1e+18, 1e+19, 1e+20, 1e+21], "seebeck_coefficient_microvolt_per_K": {"300 K": [581, 386, 210, 97], "600 K": [714, 516, 323, 150], "900 K": [757, 572, 375, 185]}, "seebeck_coefficient_with_scattering_by_density_of_states_microvolt_per_K": {"300 K": [487, 292, 116, 16], "600 K": [607, 409, 217, 63], "900 K": [601, 480, 286, 108]}, "seebeck_coefficient_by_axis_microvolt_per_K": {"a": {"300 K": [563, 367, 191, 81], "600 K": [693, 495, 302, 135], "900 K": [729, 555, 359, 172]}, "b": {"300 K": [588, 392, 211, 90], "600 K": [710, 513, 318, 146], "900 K": [761, 569, 372, 183]}, "c": {"300 K": [612, 418, 264, 135], "600 K": [764, 566, 370, 178], "900 K": [787, 601, 403, 205]}}, "conductivity_over_relaxation_time_1e18_per_ohm_m_s": {"300 K": [0.019, 0.19, 1.8, 14], "600 K": [0.014, 0.14, 1.4, 12], "900 K": [0.011, 0.1, 1.0, 9.0]}, "conductivity_over_relaxation_time_by_axis_1e18_per_ohm_m_s": {"a": {"300 K": [0.022, 0.22, 2.0, 13], "600 K": [0.014, 0.13, 1.3, 9.7], "900 K": [0.0092, 0.091, 0.89, 7.4]}, "b": {"300 K": [0.029, 0.29, 2.9, 21], "600 K": [0.021, 0.21, 2.1, 17], "900 K": [0.016, 0.16, 1.5, 13]}, "c": {"300 K": [0.0068, 0.067, 0.66, 9.3], "600 K": [0.0075, 0.075, 0.76, 7.8], "900 K": [0.0067, 0.067, 0.66, 6.4]}}, "undoped_seebeck_coefficient_microvolt_per_K": {"600 K": -557, "900 K": -456}, "undoped_seebeck_coefficient_with_scattering_by_density_of_states_microvolt_per_K": {"600 K": -1053, "900 K": -725}, "undoped_seebeck_coefficient_by_axis_microvolt_per_K": {"a": {"600 K": -806, "900 K": -639}, "b": {"600 K": -113, "900 K": -165}, "c": {"600 K": -634, "900 K": -437}}, "undoped_conductivity_over_relaxation_time_1e18_per_ohm_m_s": {"600 K": 1.4e-05, "900 K": 0.0021}, "undoped_conductivity_over_relaxation_time_by_axis_1e18_per_ohm_m_s": {"a": {"600 K": 2e-05, "900 K": 0.0031}, "b": {"600 K": 1.3e-05, "900 K": 0.0018}, "c": {"600 K": 8.5e-06, "900 K": 0.0013}}, "undoped_carriers_of_each_sign_per_cm3": {"600 K": 250000000000000.0, "900 K": 4.5e+16}, "fermi_level_below_the_valence_band_top_eV": {"300 K": [-0.1, -0.04, 0.03, 0.14], "600 K": [-0.29, -0.17, -0.04, 0.1], "900 K": [-0.5, -0.33, -0.14, 0.05]}, "conductivity_mass_in_electron_masses": {"300 K": [1.5, 1.5, 1.5, 1.9], "600 K": [2.0, 2.0, 2.0, 2.4], "900 K": [2.7, 2.7, 2.7, 3.1]}, "seebeck_mass_in_electron_masses": {"300 K": [2.0, 2.0, 2.3, 3.5], "600 K": [2.8, 2.8, 2.8, 3.1], "900 K": [2.8, 2.8, 2.8, 2.8]}, "highest_power_factor_over_relaxation_time_1e10_W_per_m_K2_s": {"300 K": 14, "600 K": 26, "900 K": 31}, "doping_at_that_power_factor_per_cm3": {"300 K": 9e+20, "600 K": 8e+20, "900 K": 1e+21}, "seebeck_coefficient_at_that_power_factor_microvolt_per_K": {"300 K": 102, "600 K": 164, "900 K": 185}, "gap_of_these_bands_eV": 1.34}, "structure": {"cell": {"a": 4.21, "b": 6.059, "c": 12.557}, "sites": [["Y", "4a", 0.2272, 0.1862, 0.1233], ["Cu", "4a", 0.008, 0.3111, 0.6287], ["S", "4a", 0.2266, 0.1127, 0.7767], ["S", "4a", 0.2331, 0.5241, 0.9804]], "relaxed_in": "r²SCAN", "starting_structure": "a calculated one from the Materials Cloud three-dimensional crystals database, as copied in the data set Massive Atomic Diversity"}, "ground_state": {"method": "r²SCAN", "program": "dft", "energy_above_hull_meV_per_atom": 52, "magnetic_order": "none"}, "notes_on_the_results": {"notes": ["The undoped crystal's own electrons and holes change the coefficient by 10 μV/K or more up to 10¹⁸ per cm³ at 900 K, and the second set's often at heavier doping and lower temperature too. Those values hang on the gap, and on giving electrons and holes the same relaxation time. r²SCAN usually makes a gap too narrow. HSE06 gives these bands a gap of 2.10 eV.", "The bands have a gap of 1.34 eV, against a gap of 1.34 eV without spin–orbit coupling.", "The sums count the calculated bands' states within 1.2 eV of the band edges, with BoltzTraP2's limit on the Fermi function's argument (fd._FD_XMAX) set to 60. For the second set, our script finds the mean squared velocity at each energy in bins of 0.005 meV, on up to eight randomly shifted k-meshes.", "BoltzTraP2 interpolated the bands from 252 k-points that symmetry leaves distinct, and misses further points near the edges by about 1 meV. The crystal's lattice planes lie up to 12.6 Å apart, so each k-point near a band edge was put on a line of 12 across the zone, at right angles to those planes. As a check, the sums were repeated with lines of half as many, and with a Fourier series that is smoother from one line to the next, each time with other random shifts. That changes the given tables of Seebeck coefficients and conductivities by 4% or less, with a coefficient's size taken as at least 86 μV/K and at most 500.", "The undoped values hang on the gap, and the coefficient above all on the assumption that electrons and holes have the same relaxation time. At 600 and 900 K they hold only for a perfect crystal, since a real one's defects can outnumber so few carriers. At 300 K so few carriers cross the gap that they aren't given.", "The highest power factor is sought among the dopings of 10¹⁷ to 10²¹ per cm³ that give the coefficient the carriers' own sign, and leave the Fermi level within 0.5 eV of the gap. At 900 K it is still rising at one of those limits.", "The remaining notes are on the crystal's structure and ground state.", "The crystal lies 52 meV per atom above another structure of this formula, one from the Materials Project in space group Pnma."]}, "run_times": {"this_property": ["r²SCAN+SOC single point with band energies, 3 runs (16 atoms, 30 k-points): from 16 s (bands at 10 k-points) to 50 s (bands at 77 k-points) on 16 vCPUs (AMD EPYC), summing to 96 s.", "r²SCAN+SOC single point with band energies (16 atoms, 30 k-points, bands at 163 k-points): 1.8 min on 16 vCPUs (Intel Xeon).", "BoltzTraP2, band interpolation and Boltzmann transport, 3 runs (16 atoms, 30 bands): from 28 s (252 irreducible k-points) to 32 s (153 irreducible k-points) on 4 vCPUs (AMD EPYC), summing to 91 s.", "Together these used 61 vCPU-minutes."]}}